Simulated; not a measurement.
{"what": "The passage of one Ca atom through monolayer 1T-HfSe₂ with one Se vacancy in the upper face.", "series": ["Metals through monolayer 1T-HfSe₂ with one Se vacancy in the upper face (the metal changes)", "Ca through openings in monolayer 1T-HfSe₂ (the opening changes)", "Ca through sheets with one chalcogen vacancy in the upper face (the sheet changes)"], "method": "Plane-wave PAW DFT in our DFT code, with a smooth cutoff about 450 eV, Gaussian smearing of 0.01 eV, a dipole correction and a search for lower electronic states at each minimum and top. Structures, and every value that names no other method, are from r²SCAN+rVV10 on Γ alone, at its own lattice constant. The values of HSE06+rVV10, rev-vdW-DF2, RPBE are single points at those structures, and not their own minima or saddles. HSE06's rVV10 has our DFT code's own fitted damping. RPBE has no dispersion. Each value under energies includes the change that r²SCAN+rVV10 gave on a Γ-centred 3×3 k-mesh. The periodic cell is neutral, with one guest, and the sheet free-standing, with no substrate, metal film or field. Energies are static, with no zero-point or thermal terms, and with collinear spin and no spin–orbit coupling.", "search": "The learned potential PET-MAD-S 1.6 proposed the structures: it dropped the atom on up to ten spots of each face (or of one, where they're alike) and put it at 16 random places in the sheet, all within 2.8 Å of the defect's middle, and relaxed 15 ways through, of which 1 had its minima relaxed in DFT. The minima and tops given here were then relaxed in r²SCAN+rVV10, with every atom free and the cell fixed, the tops by a climbing elastic band. The atom was also dropped into the widest channel in r²SCAN+rVV10 itself. The path is the lowest over all those hops, which may be joined through copies by symmetry. Hops that looked far lower than the highest weren't climbed. No path was tried on which the atom stays behind in place of one of the sheet's, so a lower route may exist.", "lab_check": "The barriers are unchecked, as we found no measured one for a metal's passage through a known opening. Against related measurements, mostly on supported sheets or bulk crystals, r²SCAN+rVV10 missed two of our marks. Taking a top under the free atom's energy plus 0.3 eV as passable, it gave 4 of 5 reported outcomes (3 of them inferred with DFT's help), but not the only one that was blocked, Au at bilayer silica. For K on graphene it gave a binding 46% (0.46 eV) stronger, and a height just over 7% lower, than those on graphite, against marks of 25% and 7%. It met our marks on 6 bond lengths in graphene's holes (1.2% off on average; 4 are EXAFS fits of N-doped carbon powders) and on adatoms' sites and magnetism (5 of 6 right, but not Co's site).", "known_errors": "The search can miss a lower path or minimum. A second one, with other random starts and twice the effort, moved 5 of 58 random cases' barriers by over 0.1 eV: one down by 0.4 eV (53%), and four up by 8 to 14%. Another learned potential led DFT to a barrier over 0.1 eV lower in 2 of 27 (by 4 to 5%), and to such a deeper minimum in 1 of 28 (by 7% of its binding). Cells about twice as large moved 10 barriers by 0.05 eV on average (1.5% of their mean, but 45% of the smallest), and their binding energies by up to 7%, though the cases that depend most on the k-mesh weren't among them. In 4 cases VASP, on the same structures, differed by up to 0.02 eV in the barrier (at most 8%) and up to 0.13 eV in the binding energy (29% of that one).", "definitions": "A minimum counts if the guest has pulled none of the sheet's atoms from its place and lies within 3.6 Å of the defect's axis, or else only where no other was found. A landing is the lowest such one that an atom dropped from that side relaxed into, which can lie within the sheet, or at which the proposed paths stopped at over 2.1 Å from the middle on that side, if the way from there has the same top. A barrier is the path's top over that landing, so it leaves out the energy to get away again afterwards. The binding energy is the free atom's and the empty sheet's, less that of the deepest minimum that counts, which needn't lie on the path. A height is over the sheet's middle plane, as that lies about the atom. The solid metal is fcc Ca.", "doubts": ["Some of these results are doubtful; see the notes after them."], "empty_sheet": {"cell": "Hf16Se31", "unstrained_lattice_constant_A": 3.755, "faces_are_alike": false, "widest_straight_channel_radius_to_the_nuclei_A": 2.09, "cell_moment_muB": {"r²SCAN+rVV10": 0.0, "HSE06+rVV10": 0.0, "rev-vdW-DF2": 0.0, "RPBE": 0.0}, "highest_filled_and_lowest_empty_level_from_the_upper_vacuum_eV": {"r²SCAN+rVV10": [-4.99, -4.84], "HSE06+rVV10": [-5.04, -4.71]}, "about": "This is the lowest form that was found from starts near the plain cut. One whose atoms have hopped to other sites could be lower.", "largest_move_as_the_opening_relaxed_A": 0.43}, "free_atom_moment_muB": {"r²SCAN+rVV10": 0.0, "HSE06+rVV10": 0.0, "rev-vdW-DF2": 0.0, "RPBE": 0.0}, "energies": {"barrier_from_above_eV": {"r²SCAN+rVV10": 3.3, "HSE06+rVV10": 3.29, "rev-vdW-DF2": 2.8, "RPBE": 2.99}, "barrier_from_below_eV": {"r²SCAN+rVV10": 2.99, "HSE06+rVV10": 2.8, "rev-vdW-DF2": 2.69, "RPBE": 2.79}, "binding_energy_eV": {"r²SCAN+rVV10": 3.26, "HSE06+rVV10": 3.07, "rev-vdW-DF2": 2.85, "RPBE": 2.48}, "top_over_the_free_atom_eV": {"r²SCAN+rVV10": 0.03, "HSE06+rVV10": 0.22, "rev-vdW-DF2": -0.06, "RPBE": 0.51}, "deepest_minimum_over_the_solid_metal_eV": {"r²SCAN+rVV10": -1.03}, "top_over_the_solid_metal_eV": {"r²SCAN+rVV10": 2.27}, "deepest_minimum_over_an_adatom_on_the_perfect_sheet_eV": {"r²SCAN+rVV10": 0.2, "HSE06+rVV10": 0.02, "rev-vdW-DF2": 0.38, "RPBE": 0.28}, "top_over_an_adatom_on_the_perfect_sheet_eV": {"r²SCAN+rVV10": 3.49, "HSE06+rVV10": 3.31, "rev-vdW-DF2": 3.18, "RPBE": 3.27}}, "agreement": {"barrier_from_above": "The 4 functionals span 0.50 eV (15% of r²SCAN+rVV10's value), and agree on the sign.", "binding_energy": "The 4 functionals span 0.78 eV (24% of r²SCAN+rVV10's value), and agree on the sign.", "top_over_the_free_atom": "The 4 functionals span 0.57 eV, and differ in sign."}, "rates": {"about": "log₁₀ of the passages a second of an atom at the upper landing, by Arrhenius's law with an assumed, and not calculated, attempt frequency of 10¹³ per second. It leaves out getting away on the far side, and the atom's leaving by easier ways.", "at_100_C": {"r²SCAN+rVV10": -31.6, "HSE06+rVV10": -31.4, "rev-vdW-DF2": -24.8, "RPBE": -27.4, "spread_in_decades": 6.8}, "at_400_C": {"r²SCAN+rVV10": -11.7, "HSE06+rVV10": -11.6, "rev-vdW-DF2": -8.0, "RPBE": -9.4, "spread_in_decades": 3.7}}, "landing_from_above": {"height_A": 2.65, "nearest_neighbours_A": {"Se": [2.85, 2.86], "Hf": [3.45, 3.45]}, "guest_hirshfeld_moment_muB": 0.02, "guest_bader_charge_e": 1.36, "largest_move_of_a_sheet_atom_A": 0.3, "cell_moment_muB": {"r²SCAN+rVV10": 2.0, "HSE06+rVV10": 2.0, "rev-vdW-DF2": 2.0, "RPBE": 2.0}, "about_the_moments": "On the finer k-mesh r²SCAN+rVV10 gives the cell 0.0 μB, so these moments, and the splitting of any levels, come partly from the coarser one.", "highest_filled_and_lowest_empty_level_from_the_upper_vacuum_eV": {"r²SCAN+rVV10": [-4.26, -4.16], "HSE06+rVV10": [-4.32, -4.06]}}, "landing_from_below": {"height_A": -3.05, "nearest_neighbours_A": {"Se": [2.69, 2.69, 2.69]}, "guest_hirshfeld_moment_muB": 0.03, "guest_bader_charge_e": 1.49, "largest_move_of_a_sheet_atom_A": 0.13, "cell_moment_muB": {"r²SCAN+rVV10": 2.0, "HSE06+rVV10": 2.0, "rev-vdW-DF2": 2.0, "RPBE": 2.0}, "highest_filled_and_lowest_empty_level_from_the_upper_vacuum_eV": {"r²SCAN+rVV10": [-4.98, -4.84], "HSE06+rVV10": [-5.02, -4.71]}}, "top_of_the_path": {"height_A": -0.07, "nearest_neighbours_A": {"Se": [2.6, 2.69, 2.84], "Hf": [3.05, 3.22, 3.34]}, "guest_hirshfeld_moment_muB": 0.05, "guest_bader_charge_e": 1.39, "sheet_bonds_opened": ["Hf–Se from 2.64 to 5.45 Å"], "sheet_bonds_made": ["Hf–Se from 4.40 to 2.76 Å"], "largest_move_of_a_sheet_atom_A": 1.76, "cell_moment_muB": {"r²SCAN+rVV10": 2.0, "HSE06+rVV10": 2.0, "rev-vdW-DF2": 0.0, "RPBE": 2.0}, "about_the_moments": "On the finer k-mesh r²SCAN+rVV10 gives the cell 0.22 μB, so these moments, and the splitting of any levels, come partly from the coarser one.", "highest_filled_and_lowest_empty_level_from_the_upper_vacuum_eV": {"r²SCAN+rVV10": [-4.91, -4.77], "HSE06+rVV10": [-4.97, -4.66]}, "energy_of_bending_the_sheet_alone_eV": 3.89}, "lower_minimum_away_from_the_opening": {"under_the_deepest_that_counts_eV": 0.14, "height_A": 3.18, "from_the_axis_A": 4.34, "nearest_neighbours_A": {"Se": [2.67, 2.7, 2.7]}}, "path": {"about": "From above to below, in r²SCAN+rVV10, without the finer mesh. Energies count from the landing from above, and the images' include the smearing's entropy.", "steps": [{"minimum_eV": 0.0, "height_A": 2.65, "nearest_neighbours_A": {"Se": [2.85, 2.86], "Hf": [3.45, 3.45]}}, {"hop": "climbed", "top_eV": 2.96, "images_height_A": [2.65, 2.16, 1.5, 0.9, -0.07, -1.53, -2.57, -3.29, -3.27], "images_eV": [0.0, 0.8, 1.97, 2.34, 2.96, 1.91, 1.15, 0.96, 0.37], "images_cell_moment_muB": [2.0, 2.0, 2.0, 2.0, 2.0, 2.0, 2.0, 0.0, 2.0]}, {"minimum_eV": 0.37, "height_A": -3.27, "nearest_neighbours_A": {"Se": [2.75, 2.75, 2.78], "Hf": [3.29]}}, {"hop": "not climbed, as it looked far lower than the highest"}, {"minimum_eV": 0.07, "height_A": -3.05, "nearest_neighbours_A": {"Se": [2.69, 2.69, 2.69]}}], "crosses_this_far_from_the_axis_A": 1.4}, "structures": {"about": "Cartesian positions in Å, from r²SCAN+rVV10, of the guest and of 24 of the sheet's atoms about its way.", "cell": [[15.019, 0.0, 0.0], [-7.51, 13.007, 0.0], [0.0, 0.0, 17.0]], "empty": ["Hf -2.17 1.26 -0.26", "Se -1.81 -1.05 -1.49", "Se -1.87 3.17 1.50", "Se -3.93 2.27 -1.70", "Hf 1.92 -5.48 0.06", "Hf 0.00 -2.51 -0.26", "Se 1.81 -3.20 1.50", "Se 0.00 -4.53 -1.70", "Hf 2.18 1.26 -0.26", "Se 3.68 0.04 1.50", "Se 1.81 -1.05 -1.49", "Hf 0.00 4.35 0.00", "Se 1.87 3.17 1.50", "Se 0.00 2.10 -1.49", "Hf 3.77 -2.18 0.00", "Se 3.75 -4.35 -1.53", "Se 3.93 2.27 -1.70", "Hf -5.71 1.07 0.06", "Se -3.68 0.04 1.50", "Se -5.64 -1.08 -1.53", "Hf -1.92 -5.48 0.06", "Hf -3.77 -2.18 0.00", "Se -1.81 -3.20 1.50", "Se -3.75 -4.35 -1.53"], "landing_from_above": ["Ca -0.93 -0.54 2.41", "Hf -1.94 1.15 -0.42", "Se -1.94 -1.12 -1.75", "Se -1.79 3.06 1.46", "Se -3.91 2.25 -1.62", "Hf 1.88 -5.44 0.10", "Hf 0.03 -2.26 -0.42", "Se 1.75 -3.08 1.46", "Se -0.01 -4.51 -1.62", "Hf 1.96 1.13 -0.23", "Se 3.60 0.00 1.53", "Se 1.93 -1.07 -1.71", "Hf 0.01 4.38 -0.03", "Se 1.80 3.12 1.53", "Se 0.04 2.20 -1.71", "Hf 3.79 -2.18 -0.03", "Se 3.72 -4.37 -1.53", "Se 3.85 2.22 -1.54", "Hf -5.68 1.11 0.07", "Se -3.58 0.01 1.48", "Se -5.67 -1.04 -1.54", "Hf -1.88 -5.47 0.07", "Hf -3.80 -2.19 -0.09", "Se -1.78 -3.11 1.48", "Se -3.74 -4.39 -1.54"], "landing_from_below": ["Ca 0.00 0.00 -3.11", "Hf -2.21 1.28 -0.20", "Se -1.88 -1.08 -1.51", "Se -1.85 3.18 1.50", "Se -3.92 2.26 -1.69", "Hf 1.93 -5.50 0.06", "Hf 0.00 -2.55 -0.20", "Se 1.83 -3.19 1.50", "Se 0.00 -4.52 -1.69", "Hf 2.21 1.28 -0.20", "Se 3.68 0.02 1.50", "Se 1.88 -1.08 -1.51", "Hf 0.00 4.47 0.04", "Se 1.85 3.18 1.50", "Se 0.00 2.17 -1.51", "Hf 3.87 -2.24 0.04", "Se 3.75 -4.35 -1.56", "Se 3.92 2.26 -1.69", "Hf -5.73 1.07 0.06", "Se -3.68 0.01 1.50", "Se -5.64 -1.08 -1.56", "Hf -1.93 -5.50 0.06", "Hf -3.87 -2.24 0.04", "Se -1.83 -3.19 1.50", "Se -3.75 -4.34 -1.56"], "top_of_the_path": ["Ca -0.90 -1.04 -0.39", "Hf -2.46 1.51 -1.01", "Se -2.56 -0.75 -2.49", "Se -2.00 3.03 1.10", "Se -4.32 2.59 -2.16", "Hf 2.26 -5.63 0.16", "Hf 0.44 -3.58 1.07", "Se 2.56 -3.78 2.45", "Se 0.21 -4.32 -1.38", "Hf 2.20 1.20 0.22", "Se 3.91 0.13 1.96", "Se 1.67 -1.39 -0.18", "Hf -0.02 4.29 -0.11", "Se 1.82 3.27 1.64", "Se 0.16 1.77 -1.42", "Hf 3.96 -2.32 0.75", "Se 3.85 -4.13 -1.23", "Se 3.81 2.13 -1.43", "Hf -5.81 1.24 -0.20", "Se -3.58 0.09 0.85", "Se -6.06 -0.93 -1.85", "Hf -1.97 -5.30 -0.19", "Hf -4.06 -2.06 -0.73", "Se -2.10 -3.02 1.27", "Se -3.78 -4.41 -1.89"]}, "notes_on_the_results": {"doubts": ["The finer k-mesh moved r²SCAN+rVV10's barrier from 2.96 to 3.30 eV, so it probably depends on the cell's size too. On that mesh the guest leaves a band partly filled, which at this coverage costs an energy that a lone atom wouldn't pay."]}, "run_times": ["relaxation with r²SCAN+rVV10 in our DFT code (3 atoms): 8 s on 8 vCPUs (AMD EPYC).", "starting structures, relaxed by the learned potential PET-MAD-S 1.6 (47 atoms): 27 s on 4 vCPUs (AMD EPYC).", "r²SCAN+rVV10 relaxations in our DFT code, with searches for lower electronic states, 23 runs (47 to 48 atoms): 92 to 836 s each on 16 vCPUs (AMD EPYC, AMD EPYC 9755, Intel Xeon).", "a search for resting places and paths, by the learned potential PET-MAD-S 1.6 (48 atoms): 498 s on 8 vCPUs (AMD EPYC).", "r²SCAN+rVV10 climbing elastic band in our DFT code, with a search for lower electronic states at its top (48 atoms): 2,610 s on 16 vCPUs (Intel Xeon).", "single points in our DFT code, with searches for lower electronic states, by r²SCAN+rVV10, rev-vdW-DF2, RPBE, 5 runs (1 to 48 atoms): 50 to 4,074 s each on 16 vCPUs (AMD EPYC, AMD EPYC 9755, Intel Xeon).", "HSE06+rVV10 single point in our DFT code, started from r²SCAN+rVV10's, with searches for lower electronic states, 4 runs (1 to 48 atoms): 21 to 61 s each on one H100.", "single points in our DFT code, with searches for lower electronic states, by r²SCAN+rVV10 (47 atoms): 238 s on 16 vCPUs (AMD EPYC).", "HSE06+rVV10 single point in our DFT code, started from r²SCAN+rVV10's, with searches for lower electronic states (47 atoms): 49 s on one H200.", "r²SCAN+rVV10 relaxation of the solid metal in our DFT code (1 atoms): 23 s on 8 vCPUs (AMD EPYC)."]}